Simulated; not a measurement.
{"formula": "TaSe4Cl6", "space_group": "P-1", "property": "effective masses", "method": {"name": "r²SCAN+rVV10 without spin–orbit coupling or phonons, as the bare bands' conductivity masses, averaged over each edge's carriers at 300 K", "program": "The DFT code and BoltzTraP2 26.3.1"}, "notes": ["A carrier's mass is the harmonic mean over directions.", "The distance to the next band is the least at one k-point, among the states within 0.1 eV of the edge.", "Spin–orbit coupling on its heavy atoms can change the masses markedly.", "The moments are held in their order, which a real crystal may have lost at 300 K. Another order, even of nearly the same energy, can halve or double a heavy mass.", "The remaining notes are on the crystal's structure and ground state.", "r²SCAN+rVV10 can choose the wrong magnetic order, or give one to a crystal that really has none."], "caution": "Some of these results are doubtful; see the notes after them.", "structure": {"cell": {"a": 7.226, "b": 7.236, "c": 8.797, "alpha": 57.52, "beta": 65.13, "gamma": 52.44}, "sites": [["Ta", "1a", 0, 0, 0], ["Se", "2i", 0.3654, 0.397, 0.7048], ["Se", "2i", 0.3529, 0.7851, 0.5066], ["Cl", "2i", 0.0164, 0.214, 0.1203], ["Cl", "2i", 0.112, 0.6394, 0.2674], ["Cl", "2i", 0.4024, 0.8663, 0.8736]], "relaxed_in": "r²SCAN+rVV10", "starting_structure": "a calculated one from the Open Quantum Materials Database"}, "values": {"electron_mass_mₑ": 4.3, "electron_masses_by_direction_mₑ": {"at 17° from [1−1−1]": 2.3, "at 27° from the normal to the ac plane": 5.4, "at 26° from a": 12}, "electron_density_of_states_mass_mₑ": 3.3, "effective_density_of_conduction_states_at_300_K_per_cm3": 1.5e+20, "distance_to_the_next_conduction_band_of_its_spin_eV": 0.07, "hole_mass_mₑ": 6.3, "hole_masses_by_direction_mₑ": {"at 16° from the normal to the ac plane": 4.6, "at 15° from [11−1]": 6.5, "at 12° from c": 9.9}, "hole_density_of_states_mass_mₑ": 5.0, "effective_density_of_valence_states_at_300_K_per_cm3": 2.8e+20, "distance_to_the_next_valence_band_of_its_spin_eV": 1.26}, "ground_state": {"method": "r²SCAN+rVV10", "program": "dft", "energy_above_hull_meV_per_atom": 36, "magnetic_order": "antiferromagnetic"}, "notes_on_the_results": {"notes": ["The gap of these bands, 0.43 eV, is well under HSE06's, 1.11, so their edges may be other states than the real ones, or have other shapes.", "The magnetic cell is twice as large as the crystal's primitive cell. That folds the bands, so the next band can be the same one, brought from another wavevector.", "The remaining notes are on the crystal's structure and ground state.", "The crystal's relaxation moved far from the starting structure.", "Each spin is spread over several atoms or lies between them. The spin density's absolute value adds up to 1.04 μB per formula unit, and the moments within atomic spheres, without their signs, to 0.53. The state that counts as parallel spins has a net moment of 1.00 μB per formula unit.", "In r²SCAN+rVV10, a gap as narrow as this crystal's is often half the real one, or less.", "Another opposed order of its spins, which wasn't relaxed, may lie as low, and would have somewhat different moments and bands."], "on_the_method": {"known_error": "We have no test on magnets or on crystals of molecules or on bands as narrow as its electrons' and holes', whose masses depend strongly on the functional, and whose real carriers often hop as small polarons."}}, "run_times": {"this_property": ["r²SCAN+rVV10 single point with band energies, 5 runs (22 atoms, 72 k-points, spin-polarised): from 2.1 min (bands at 320 k-points) to 3.6 min (bands at 272 k-points) on 16 vCPUs (Intel Xeon), summing to 15 min.", "BoltzTraP2, band interpolation and Boltzmann transport (22 atoms, 10 bands, 593 irreducible k-points): 13 s on 4 vCPUs (AMD EPYC).", "Together these used 3.9 vCPU-hours."]}}